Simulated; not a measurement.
{"formula": "LaAu4InAl2", "space_group": "R-3m", "property": "optical response and colour of a metal", "method": {"name": "r²SCAN", "program": "dft", "known_error": "In our tests on 21 metals, its reflectance near 633 nm missed the measured one by 4 percentage points in the median, but by 19 to 28 in copper, TiN and AuAl₂, and in an earlier test by 38 in VN."}, "notes": ["The spectrum is that of independent particles, without local fields or spin–orbit coupling. The free electrons' damping isn't calculated, but taken as 0.1 eV. The transitions between bands are smeared by 0.1 eV, and their lifetimes, which would smooth peaks and dips, are left out.", "A reflectance is a flat surface's at normal incidence, and the colour is that of its mirror reflection in daylight. They and ε are means over polarisations. The film is free-standing and has that mean ε, and the sunlight is AM1.5G. The sphere is far smaller than the wavelength, and a value for a range is a mean over photon energy. The dip is the lowest clear local minimum from 390 to 750 nm, and its place is only rough.", "r²SCAN puts the filled d bands of Au too high, so any transitions from them begin too low, in a true metal by some tenths of an eV. r²SCAN misplaces the f levels of La, so the transitions from or to them are unreliable.", "The lowest plasmon is taken as the first energy at which ε₁ rises through zero with an ε₂ under 2, or under 5 if that zero is sharp. The strongest peak of energy loss can lie far higher. Over 8 eV ε₁ often grazes zero, so the plasmon can be many eV wide, and another zero could have counted. Its energy hasn't been tested against measurement."], "structure": {"cell": {"a": 4.373, "c": 30.158}, "sites": [["La", "3a", 0, 0, 0], ["Au", "6c", 0, 0, 0.1178], ["Au", "6c", 0, 0, 0.3974], ["In", "3b", 0, 0, 0.5], ["Al", "6c", 0, 0, 0.2456]], "relaxed_in": "r²SCAN", "starting_structure": "a calculated one from the Alexandria database"}, "values": {"unscreened_plasma_energy_of_free_electrons_eV": 5.12, "least_unscreened_plasma_energy_over_polarisations_eV": 2.92, "polarisation_of_plasmon_and_onset": "across c", "lowest_plasmon_eV": 12.45, "interband_onset_eV": null, "reflectance_percent": {"450 nm": 67, "550 nm": 62, "633 nm": 58, "650 nm": 57}, "permittivity_at_633_nm": {"ε1": 2.7, "ε2": 26}, "dip_in_reflectance": {"wavelength_nm": 660, "reflectance_percent": 57}, "interband_ε2": {"0.5 eV": 58, "0.75 eV": 48, "1 eV": 38, "1.25 eV": 25, "1.5 eV": 21, "2 eV": 27, "3 eV": 12, "5 eV": 5.2}, "colour_CIELAB": {"L*": 83, "a*": -1, "b*": -4, "C*": 5}, "sunlight_absorbed_by_an_opaque_piece_percent": 34, "daylight_through_a_10_nm_film_percent": 15, "width_of_hyperbolic_range_eV": 0.0, "absorption_of_a_small_sphere_in_water_um2_per_um3": {"400 to 700 nm": 13, "700 to 1350 nm": 4.3}, "mean_interband_ε2_from_800_to_2500_nm": 37}, "ground_state": {"method": "r²SCAN", "program": "dft", "energy_above_hull_meV_per_atom": 94, "magnetic_order": "none"}, "notes_on_the_results": {"notes": ["The free electrons' plasma energy is 5.12 eV (5.9 across c and 2.9 along c). The plasmon is given for light polarised across c, where the crystal conducts best. With the transitions between bands, the lowest plasmon lies at 12.45 eV, where that polarisation's ε₁ rises through zero and ε₂, with the free electrons' part, is 1.2.", "Up to 8 eV, the mean ε₂ of the transitions between bands has a local peak of 29 at 2.2 eV. For light polarised across c, the ε₂ of the transitions between bands is already over 1 at 0.3 eV, the lowest energy that is looked at, so no onset is given. A clear window, in which it stays under 1 just above the plasmon, is looked for only where the plasmon lies under 5 eV.", "At 633 nm, by axis, ε is −3.2 + 19i across c and 14 + 40i along c. Depending on the polarisation, it reflects 56% across c and 61% along c, a contrast of 5 points.", "The absorption of a small sphere of it in water has no strong, clear peak between 0.5 and 5 eV, but rises to 95 μm² per μm³ by 5 eV. The sphere's plasmon needs ε₁ near −3.5 and a small ε₂.", "From 0.43 eV to 2.18 eV, ε₁ is negative for one polarisation and positive for another, and that is the widest of several such stretches. But to count as hyperbolic it has to be larger in size than ε₂ in both, and no such range is 0.05 eV wide. Within that stretch it comes nearest at 1.40 eV, where ε is −18 + 23i across c and 17 + 21i along c."]}, "run_times": {"this_property": ["r²SCAN single point with independent-particle optics (8 atoms, 432 k-points, 115 bands, k·p interpolation between the k-points): 86 s on 4 vCPUs (Intel Xeon)."]}}